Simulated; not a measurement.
{"formula": "BaRhSn4", "space_group": "Cmcm", "property": "orbital make-up of the electronic states", "method": {"name": "r²SCAN, with Löwdin's projections of the states", "program": "our DFT code", "known_error": "In our tests on 61 crystals, our DFT code and VASP agreed within 0.05 eV on a centre and 1 point on a share nine times in ten, but another choice of orbitals often changes a share by 10 to 60% of itself, and typically moves a centre by 0.1 eV, or by 0.3 for an early metal's d and 0.7 for a metal's p."}, "notes": ["Our DFT code projects the states on free atoms' orbitals, made orthogonal by Löwdin's method, and our own script averages over energy, so counts and shares are approximate.", "A shell's centre is the mean energy of the middle 80% of its filled states, over all its element's atoms, and its marks are the means around their 10% and 90% points. Its count includes its share of the bonds, so a formally empty shell has one too.", "Energies are from the Fermi level, and states are counted down to −12 eV, or −17 for Ba 5p, Sn 5s and Sn 5p. A shell may have gaps between its marks, so its centre is a mean and needn't be a level. Weight in a distant band can pull a mark far out, and the centre too.", "Densities of states are of both spins, and are converged to about 5%, except beside narrow peaks and in dips. Those at the Fermi level are averaged over about 0.1 eV, so beside a steep edge they take in its tail.", "The rest of the states lies in shells that aren't named, such as most elements' outer s, or in no orbital, as between the atoms. Most metals' empty p shells aren't projected on, so their neighbours' counts and shares take in part of that weight.", "The empty d shell of Ba is projected on for the shares, and not for the counts.", "The d shell of Ba is wide enough to take in part of the neighbours' states, so its weight at the Fermi level can be too high.", "These states are calculated without spin–orbit coupling, which would split Ba 5p and Sn 5p."], "structure": {"cell": {"a": 4.633, "b": 18.218, "c": 7.402}, "sites": [["Ba", "4c", 0, 0.3844, 0.25], ["Rh", "4c", 0, 0.714, 0.25], ["Sn", "4a", 0, 0, 0], ["Sn", "4c", 0, 0.5713, 0.25], ["Sn", "8f", 0, 0.1927, 0.0442]], "relaxed_in": "r²SCAN", "starting_structure": "a calculated one from the Alexandria database"}, "values": {"filled_shells": {"Ba 5p": {"electrons_per_atom": 5.9, "centre_eV": -13.84, "lower_mark_eV": -13.9, "upper_mark_eV": -12.8}, "Rh 4d": {"electrons_per_atom": 8.5, "centre_eV": -2.65, "lower_mark_eV": -4.4, "upper_mark_eV": -1.3}, "Sn 5s": {"electrons_per_atom": 1.6, "centre_eV": -7.2, "lower_mark_eV": -9.6, "upper_mark_eV": -2.6}, "Sn 5p": {"electrons_per_atom": 2.7, "centre_eV": -2.99, "lower_mark_eV": -7.7, "upper_mark_eV": -0.7}}, "states_at_the_fermi_level_per_eV_per_atom": 0.41, "mean_states_per_eV_per_atom_in_ranges_from_the_fermi_level": {"−1.5 to 0 eV": 0.48, "−0.3 to 0 eV": 0.4, "0 to 0.3 eV": 0.43, "0 to 1.5 eV": 0.46}, "shares_at_the_fermi_level_percent": {"Sn 5p": 55, "Rh 4d": 18, "Sn 5s": 11, "Ba 5d": 10, "the rest": 5}, "states_at_the_fermi_level_per_eV_per_atom_of_its_element": {"Ba 5d": 0.25, "Rh 4d": 0.45, "Sn 5s": 0.07, "Sn 5p": 0.34}}, "ground_state": {"method": "r²SCAN", "program": "our DFT code", "energy_above_hull_meV_per_atom": 44, "magnetic_order": "none"}, "notes_on_the_results": {"notes": ["Within 1.5 eV of the Fermi level the density of states, per eV and atom and averaged over about 0.1 eV, is highest (0.75) at the lower end of that range. Within 1.5 eV of the Fermi level it is lowest (0.36) at +0.90 eV."]}, "run_times": {"this_property": ["Our DFT code, r²SCAN single point with density of states, 2 runs (12 atoms, 320 k-points, 2,025-point k-mesh for the density of states): 61 to 62 s each on 16 vCPUs (AMD EPYC).", "Of these, the runs added for the analysis of the shells (methods run: r²SCAN) used 17 vCPU-minutes.", "Of these, the runs added for the analysis of the Fermi level (methods run: r²SCAN) used 16 vCPU-minutes.", "A calculation may also rest on runs that weren't added for it."]}}